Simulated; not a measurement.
{"formula": "Y6P2TeSe3", "space_group": "C2/m", "property": "optical response and colour of a metal", "method": {"name": "r²SCAN", "program": "dft", "known_error": "In our tests on 21 metals, its reflectance near 633 nm missed the measured one by 4 percentage points in the median, but by 19 to 28 in copper, TiN and AuAl₂, and in an earlier test by 38 in VN."}, "notes": ["The spectrum is that of independent particles, without local fields or spin–orbit coupling. The free electrons' damping isn't calculated, but taken as 0.1 eV. The transitions between bands are smeared by 0.1 eV, and their lifetimes, which would smooth peaks and dips, are left out.", "A reflectance is a flat surface's at normal incidence, and the colour is that of its mirror reflection in daylight. They and ε are means over polarisations. The film is free-standing and has that mean ε, and the sunlight is AM1.5G. The sphere is far smaller than the wavelength, and a value for a range is a mean over photon energy. The dip is the lowest clear local minimum from 390 to 750 nm, and its place is only rough.", "The lowest plasmon is taken as the first energy at which ε₁ rises through zero with an ε₂ under 2, or under 5 if that zero is sharp. The strongest peak of energy loss can lie far higher."], "values": {"unscreened_plasma_energy_of_free_electrons_eV": 2.67, "least_unscreened_plasma_energy_over_polarisations_eV": 1.89, "polarisation_of_plasmon_and_onset": "in the direction in which the crystal conducts best", "lowest_plasmon_eV": 2.07, "interband_onset_eV": null, "width_of_clear_window_above_plasmon_eV": 0.0, "reflectance_percent": {"450 nm": 19, "550 nm": 12, "633 nm": 34, "650 nm": 39}, "permittivity_at_633_nm": {"ε1": -0.91, "ε2": 3.1}, "dip_in_reflectance": {"wavelength_nm": 540, "reflectance_percent": 11}, "interband_ε2": {"0.5 eV": 42, "0.75 eV": 48, "1 eV": 20, "1.25 eV": 8.5, "1.5 eV": 5.2, "2 eV": 2.8, "3 eV": 3.2, "5 eV": 8.3}, "plasmonic_quality_−ε1/ε2_at_633_nm": 0.29, "colour_CIELAB": {"L*": 47, "a*": 26, "b*": -5, "C*": 27}, "sunlight_absorbed_by_an_opaque_piece_percent": 51, "daylight_through_a_10_nm_film_percent": 78, "width_of_hyperbolic_range_eV": 0.0, "absorption_of_a_small_sphere_in_water_um2_per_um3": {"400 to 700 nm": 19, "700 to 1350 nm": 18}, "mean_interband_ε2_from_800_to_2500_nm": 26}, "structure": {"cell": {"a": 17.898, "b": 4.089, "c": 8.269, "beta": 103.05}, "sites": [["Y", "4i", 0.1731, 0, 0.572], ["Y", "4i", 0.1752, 0, 0.1139], ["Y", "4i", 0.4889, 0, 0.7257], ["P", "4i", 0.3318, 0, 0.663], ["Te", "2a", 0, 0, 0], ["Se", "2c", 0, 0, 0.5], ["Se", "4i", 0.3384, 0, 0.1637]], "relaxed_in": "r²SCAN", "starting_structure": "a calculated one from the Alexandria database"}, "ground_state": {"method": "r²SCAN", "program": "dft", "energy_above_hull_meV_per_atom": 27, "magnetic_order": "none"}, "notes_on_the_results": {"notes": ["The free electrons' plasma energy is 2.67 eV (3.5 along b, 2.3 at 15° from a and 1.9 at 28° from c). The plasmon is given for light polarised in the direction in which the crystal conducts best. With the transitions between bands, the lowest plasmon lies at 2.07 eV, where that polarisation's ε₁ rises through zero and ε₂, with the free electrons' part, is 1.4.", "Up to 8 eV, the mean ε₂ of the transitions between bands has a local peak of 8.6 at 5.8 eV. For light polarised in the direction in which the crystal conducts best, the ε₂ of the transitions between bands is already over 1 at 0.3 eV, the lowest energy that is looked at, so no onset is given. It is over 1 at the plasmon, so no clear window, in which it would stay under 1, opens there.", "At 633 nm, by axis, ε is −1.6 + 4.9i perpendicular to the ab plane, −1.0 + 1.7i along b and −0.06 + 2.8i along a. Depending on the polarisation, the reflectance runs from 24 to 39%, a contrast of 15 points.", "Between 0.5 and 5 eV, a small sphere of it in water absorbs with its most prominent peak at 1.75 eV, where its cross-section for each volume is 56 μm² per μm³ and ε is −3.3 + 2.1i for the polarisation that absorbs most. The sphere's plasmon needs ε₁ near −3.5 and a small ε₂.", "From 6.31 eV to 6.99 eV, ε₁ is negative for one polarisation and positive for another, and that is the widest of several such stretches. But to count as hyperbolic it has to be larger in size than ε₂ in both, and no such range is 0.05 eV wide. Within that stretch it comes nearest at 6.86 eV, where ε is −0.40 + 7.1i along b and 0.42 + 7.3i at 32° from c."]}, "run_times": {"this_property": ["r²SCAN single point with independent-particle optics (12 atoms, 240 k-points, 120-point k-mesh for the optics, 184 bands, k·p interpolation between the k-points): 43 s on 16 vCPUs (AMD EPYC)."]}}